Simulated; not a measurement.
{"formula": "YMgIn", "space_group": "P6_3/mmc", "property": "electric field gradients and quadrupole couplings", "method": {"name": "r²SCAN", "program": "dft", "known_error": "In our tests on 74 crystals, 83 quadrupole couplings of various elements lay typically 10% from the measured ones, and within 25% four times in five, though small ones can be far off."}, "notes": ["The gradients are for atoms at rest. Vzz is the tensor's principal value of largest size. A coupling is the size of eQVzz/h, for the isotope's tabulated quadrupole moment Q (Stone, IAEA, INDC(NDS)-0833, 2021).", "Spin–orbit coupling is left out, which can move the gradients at and beside In. In our tests it moved some heavy elements' by next to nothing, and Bi's in Bi₂Se₃ by over half."], "caution": "Some of these results are doubtful; see the notes after them.", "values": {"sites": {"Y": {"Vzz_1e21_V_per_m2": -3.5, "asymmetry": 0.0}, "Mg": {"Vzz_1e21_V_per_m2": 0.04, "asymmetry": 0.0, "isotope": "25Mg", "quadrupole_coupling_size_MHz": 0.193, "highest_NQR_line_MHz": 0.058}, "In": {"Vzz_1e21_V_per_m2": -5.85, "asymmetry": 0.0, "Vzz_axis": "along c (towards a neighbouring Y)", "isotope": "115In", "quadrupole_coupling_size_MHz": 109, "highest_NQR_line_MHz": 18.2}}}, "structure": {"cell": {"a": 5.214, "c": 6.365}, "sites": [["Y", "2c", "1/3", "2/3", 0.25], ["Mg", "2a", 0, 0, 0], ["In", "2d", "1/3", "2/3", 0.75]], "relaxed_in": "r²SCAN", "starting_structure": "a calculated one from the Open Quantum Materials Database"}, "ground_state": {"method": "r²SCAN", "program": "dft", "energy_above_hull_meV_per_atom": 63, "magnetic_order": "none"}, "notes_on_the_results": {"notes": ["By Löwdin's projections, In's p orbital along the axis of Vzz holds 0.98 electrons, and the two across it 0.99 each on average. These counts move charge from anions to cations, so they compare only between sites with like neighbours, and to about 0.03 electron. In our tests an imbalance of under 0.2 electron followed the gradient poorly.", "At Y and Mg, a coarser mesh of k-points may change the gradient by up to a quarter, or by 0.04 × 10²¹ V/m² where it is small.", "The remaining notes are on the crystal's structure and ground state.", "The crystal's relaxation began in space group Pnma with 12 atoms in the primitive cell, and ended within 0.03 Å of the higher symmetry of space group P6_3/mmc.", "The crystal lies 63 meV per atom above another structure of this formula, one from the Materials Project in space group P-62m."]}, "run_times": {"this_property": ["r²SCAN single point with electric field gradients (6 atoms, 3,328 k-points): 7 s on 16 vCPUs (Intel Xeon).", "r²SCAN single point with electric field gradients (6 atoms, 1,440 k-points): 22 s on 4 vCPUs (Intel Xeon).", "r²SCAN single point (6 atoms, 800 k-points): 7 s on 4 vCPUs (AMD EPYC).", "Together these used 3.8 vCPU-minutes."]}}